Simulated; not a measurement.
{"formula": "CsCaF3", "space_group": "Pm-3m", "property": "large polarons", "method": {"name": "r²SCAN, by Fröhlich's model and Feynman's solution of it, from the band masses, the Born charges and the vibrations at Γ", "program": "dft", "known_error": "In our tests on six simple semiconductors and halides, the electrons' coupling lay within 20% of the value that follows from measurements in five (listed by Devreese, arXiv:cond-mat/0004497) and was half of it in CuCl (whose measured phonon we took from memory), and holes, edges of d or f bands and compounds of Pb, Bi or Po weren't tested."}, "notes": ["Masses are in electron masses, at the polar phonons' energy from each band edge, and α is the Fröhlich coupling. The model leaves out short-range forces, which can trap a carrier whatever its α.", "The remaining notes are on the crystal's structure and ground state.", "The gap of a halide in r²SCAN is typically 25 to 35% too narrow, by our tests."], "structure": {"cell": {"a": 4.517}, "sites": [["Cs", "1a", 0, 0, 0], ["Ca", "1b", 0.5, 0.5, 0.5], ["F", "3c", 0, 0.5, 0.5]], "relaxed_in": "r²SCAN", "starting_structure": "a calculated one from the Materials Project"}, "values": {"electron_frohlich_coupling": 4.16, "electron_polaron_binding_meV": 168, "electron_polaron_mass_m_e": 1.2, "hole_frohlich_coupling": null, "hole_polaron_binding_meV": null, "hole_polaron_mass_m_e": null, "mean_longitudinal_polar_phonon_meV": 38}, "ground_state": {"method": "r²SCAN", "program": "dft", "energy_above_hull_meV_per_atom": 0, "magnetic_order": "none"}, "notes_on_the_results": {"notes": ["ε∞ is 2.27 and ε₀ is 8.11, and 1/ε∞ − 1/ε₀, as a mean over directions, is 0.317. The longitudinal polar modes that screen most lie between 14 and 56 meV. One mean stands for them only roughly.", "Electrons, at Γ: the conductivity mass is 0.45, and α uses ⟨√m⟩² = 0.45. Summed over the polar modes, α is 4.16, and with a mean phonon of 38 meV the length √(ħ/2mω) is 14.8 Å. The polaron is bound by 168 meV, and its mass is 1.2.", "Holes, at R: the conductivity mass is 5.3, and α uses ⟨√m⟩² = 5.9, over 3 bands. Summed over the polar modes, α is 15.03, and with a mean phonon of 38 meV the length √(ħ/2mω) is 4.1 Å. The polaron is bound by 1020 meV, and its mass is 10000. With the band's anisotropy, the coupling is taken to add to the polaron's mass as α = 18.37 would in a round band. The bands' mixing, which is left out, would make the polaron heavier. By direction and band, the masses run from about 2.5 to 60 or more, so one mass stands for them only roughly. The polaron's binding and mass are unsure, since so strongly coupled a carrier may well trap itself and hop, which a large polaron's model doesn't describe. None of these numbers for the holes counts as a value, since in r²SCAN another valley at Γ, or a flat stretch of the band, lies within 0.05 eV of their edge, and the model leaves that out."]}, "run_times": {"this_property": ["r²SCAN DFPT Γ-point phonons, permittivity and Born charges with their ground state (5 atoms, 5×5×5 k-mesh, further k-points of its own for the field's response): 15 s on 4 vCPUs (AMD EPYC).", "r²SCAN single point with band energies, 4 runs (5 atoms, 5×5×5 k-mesh): from 5 s to 6 s (both of those: bands at 49 k-points) on 4 vCPUs (AMD EPYC), summing to 21 s.", "Together these used 2.4 vCPU-minutes."]}}